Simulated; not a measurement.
{"material": "amorphous Zr₂Al₂O₇", "defect": "Sn in place of Al", "method": "These results are calculated by density functional theory, in the hybrid HSE06 unless a key names another functional. The film is modelled by 6 periodic cells, with no surface, which were chosen from 8 for a low energy and a wide gap. First the learned potential PET-MAD-S 1.6 quenched them from the melt at about 60 K/ps, with springs to keep hot anions from pairing. r²SCAN then aged each by keeping whichever of over 100 local disturbances lowered it, and r²SCAN+rVV10 relaxed it to zero stress. Plain r²SCAN then relaxed its atoms once more. Each site is a random Al atom of a cell. The film only relaxes about the defect, and isn't melted or annealed with it, so an impurity that was there during growth may be bonded otherwise. Our plane-wave PAW DFT code relaxed each charge at fixed volume and spin, first in r²SCAN (500 eV) from distorted starts and from the neighbouring charges' structures, and then in HSE06 (450 eV) from the best of those, at Γ. Spin–orbit coupling and zero-point motion are left out. Charged cells have Kumagai and Oba's correction, and vertical levels that of Gake et al., both in our own code, with the film's dielectric constants from perturbation theory in r²SCAN, at Γ in one to three of its cells.", "known_error": "In our tests, mostly on vacancies, H and main-group guests in oxides and nitrides, a site's thermodynamic level in HSE06 moved by 0.05 eV in VASP at the same structures (root mean square), by 0.2 in a cell four times as large, and by 0.2 with 60% more starts, which moved a mean of six sites by 0.1. Most hardly moved, and a few by 1 eV or more. Those starts moved HSE06's vertical levels by 0.4 eV, and formation energies in both HSE06 and r²SCAN by 0.2, apart from two sites in Si₃N₄. Where we compared them, HSE06's gaps of such cells lay from about 1.5 eV under measured ones (SiO₂ and AlN) to about 1 over (Nb₂O₅), so whether a level near an edge is in a real film's gap isn't settled.", "check_against_measurements": "In HSE06, eleven vertical levels in amorphous oxides were 0.9 eV from measured absorption, photoemission and detrapping energies (root mean square), which misses our bar of 0.6, though an absorption also has the attraction that these leave out. The error in a change was 1.2 eV, against 2.1 for predicting none. HSE06's thermodynamic levels in two silicate glasses failed against redox potentials in melts: under 80% of pairs were in order, and changes were worse than predicting none. A melt compensates each charge and these cells don't, and the errors follow the defect's charge, by about 1 eV for each unit.", "definitions": "A level is the Fermi level at which two relaxed charges are equal in energy, whatever barrier lies between them. A vertical level keeps the atoms of its first charge, and has no attraction between electron and hole. Each method's edges are its own highest filled and lowest empty levels of the same cell with nothing added. They can be tail states, and they and the film's own traps can lie on the miscoordinated atoms that a fast quench leaves. U is the level at which a charge gains an electron less that at which it loses one. It is given only at sites where every carrier is on or beside the defect, and the spin on the Sn changes in both steps with no bond between anions made or broken, so its mean needn't be the difference of the mean levels. A carrier counts as spread if under about half of it lies in a sphere of 15 atoms' volume. So small a cell can't hold a shallow, hydrogen-like state. A state with no unpaired electron is spin-restricted. Each method has its own state of each charge, which is the lowest that it found, except that one with a spread carrier has to be 0.7 eV lower to count, and one with a carrier trapped elsewhere 0.5 eV. Charges that weren't tried can be lower, as the film itself can trap further carriers. A bond is any contact within 0.45 Å of the covalent radii's sum that no third atom bridges at over 80°. Formation energies have the Fermi level at the method's own valence edge, and exchange atoms with grey Sn and fcc Al. They leave out what the glass itself gained, where undoing the defect shows a gain. If the Sn held all the change, its formal valence would be the charge plus 3. An atom's spin or share is that in its Voronoi cell.", "charges_tried": ["+1", "0", "−1"], "site": "6 of 6", "place_angstrom": [3.94, 6.44, 6.28], "bonds_of_the_Al_that_was_there_in_r2scan": "O at 1.83, O at 1.86, O at 1.86, O at 1.86, O at 1.94 Å", "the_host_cells_atoms_by_number_of_bonds_in_r2scan": {"Al": {"4": 12, "5": 7, "6": 1}, "O": {"2": 2, "3": 62, "4": 5, "5": 1}, "Zr": {"5": 2, "6": 11, "7": 6, "8": 1}}, "structure_before_relaxing_made_from_the_r2scan_host": {"lattice_angstrom": [[11.048, -0.117, -0.36], [-0.117, 11.041, 0.111], [-0.36, 0.111, 11.042]], "positions_angstrom": {"Al1": [9.02, 8.22, 4.74], "Al2": [2.65, 10.62, 2.35], "Al3": [5.67, 11.03, 6.75], "Al4": [9.62, 8.71, 8.34], "Al5": [8.91, 4.61, 0.63], "Al6": [7.13, 10.67, 3.68], "Al7": [0.46, 10.47, 6.82], "Al8": [2.37, 8.99, 0.42], "Al9": [9.7, 0.18, 9.19], "Al10": [9.42, 9.19, 0.56], "Al11": [5.94, 4.72, 7.82], "Al12": [8.61, 5.56, 3.72], "Al13": [2.95, 0.6, 6.79], "Al14": [5.96, 3.73, -0.02], "Al15": [3.17, 3.67, 6.39], "Al16": [4.29, 1.49, 4.34], "Al17": [1.43, 1.29, 10.84], "Al18": [8.94, 4.15, 6.28], "Al19": [6.25, 3.6, 3.49], "O20": [9.26, 1.82, 7.86], "O21": [4.35, 4.64, -0.03], "O22": [7.74, 8.59, 0.64], "O23": [0.22, 1.42, 3.34], "O24": [2.82, 5.28, 5.41], "O25": [0.23, 1.05, 9.61], "O26": [1.49, 5.88, 9.6], "O27": [1.78, 10.68, 0.77], "O28": [10.72, 8.59, 4.51], "O29": [8.55, 9.6, 3.78], "O30": [1.68, 7.55, 1.0], "O31": [3.62, 2.22, 7.44], "O32": [5.72, 3.59, 1.79], "O33": [7.41, 3.96, 7.15], "O34": [0.45, 3.9, 3.93], "O35": [10.13, 4.37, 7.55], "O36": [9.65, 5.37, 5.15], "O37": [1.59, 2.4, 1.07], "O38": [5.91, 9.32, 3.54], "O39": [2.02, 10.0, 6.14], "O40": [4.87, 10.57, 10.47], "O41": [3.09, 2.7, 4.82], "O42": [5.23, 8.0, 10.44], "O43": [5.68, 3.58, 9.15], "O44": [5.26, 7.21, 1.98], "O45": [4.41, 4.82, 7.06], "O46": [6.75, -0.06, 1.81], "O47": [1.39, 3.78, 6.79], "O48": [5.86, 2.08, 4.12], "O49": [8.96, 2.95, 1.48], "O50": [6.36, 1.15, 7.88], "O51": [6.65, 2.02, -0.24], "O52": [7.15, 5.06, 0.29], "O53": [8.7, 8.13, 6.46], "O54": [7.9, 3.97, 3.88], "O55": [1.0, 6.65, 3.8], "O56": [8.74, 3.92, 9.99], "O57": [5.43, 5.19, 3.74], "O58": [5.74, 6.82, 6.0], "O59": [4.36, 0.34, 5.65], "O60": [9.51, 10.76, 1.37], "O61": [3.49, 7.51, 7.73], "O62": [1.48, 9.86, 3.4], "O63": [1.16, 7.09, 6.46], "O64": [2.97, 2.02, 10.27], "O65": [9.52, 2.61, 5.52], "O66": [2.39, 8.85, 9.79], "O67": [6.97, 10.97, 5.52], "O68": [7.81, 7.06, 4.05], "O69": [10.34, 8.38, 1.8], "O70": [2.74, 4.47, 2.14], "O71": [0.64, 3.54, 9.71], "O72": [1.23, 1.02, 7.15], "O73": [7.97, 8.18, 8.98], "O74": [3.69, 7.66, 4.8], "O75": [0.21, 9.27, 8.04], "O76": [6.46, 6.23, 8.55], "O77": [0.48, 5.0, 0.7], "O78": [8.52, 1.05, 3.35], "O79": [5.72, 9.39, 7.47], "O80": [10.39, -0.08, 5.23], "O81": [10.4, 7.07, 8.55], "O82": [3.71, 9.41, 1.6], "O83": [3.69, 10.89, 8.27], "O84": [8.41, 0.96, 10.11], "O85": [9.07, 6.34, 10.84], "O86": [3.33, 1.05, 2.92], "O87": [9.8, 9.58, 10.03], "O88": [9.45, 5.4, 2.22], "O89": [9.04, 10.43, 7.76], "Zr90": [1.86, 2.72, 3.06], "Zr91": [5.63, 7.43, 3.99], "Zr92": [5.73, 9.27, 1.1], "Zr93": [1.75, 8.39, 4.85], "Zr94": [8.14, 1.14, 1.0], "Zr95": [4.26, 9.05, 9.01], "Zr96": [6.95, 7.81, 7.28], "Zr97": [9.71, 2.69, 3.41], "Zr98": [2.29, 4.18, 0.01], "Zr99": [0.23, 2.64, 8.04], "Zr100": [0.19, 6.7, 1.95], "Zr101": [4.57, 1.44, 9.24], "Zr102": [10.38, 5.26, 9.42], "Zr103": [4.54, 5.3, 1.92], "Zr104": [7.62, 2.53, 8.98], "Zr105": [0.82, 5.32, 5.46], "Zr106": [10.43, 10.3, 3.2], "Zr107": [8.82, 0.69, 6.12], "Zr108": [1.4, 7.54, 8.45], "Zr109": [7.1, 7.05, 10.41], "Sn110": [3.94, 6.44, 6.28]}}, "gap_in_hse06_ev": 5.43, "gap_in_r2scan_ev": 4.22, "levels": [{"charges": "+1/0", "above_valence_edge_in_hse06_ev": 4.69, "below_conduction_edge_in_hse06_ev": 0.75, "above_valence_edge_in_r2scan_ev": 3.79}, {"charges": "0/−1", "above_valence_edge_in_hse06_ev": 3.54, "below_conduction_edge_in_hse06_ev": 1.9, "above_valence_edge_in_r2scan_ev": 2.73}, {"charges": "+1/−1", "above_valence_edge_in_hse06_ev": 4.11, "below_conduction_edge_in_hse06_ev": 1.32, "above_valence_edge_in_r2scan_ev": 3.26}], "vertical_levels": [{"from_charge": "0", "to_charge": "+1", "above_valence_edge_in_hse06_ev": 3.19, "below_conduction_edge_in_hse06_ev": 2.24}, {"from_charge": "0", "to_charge": "−1", "above_valence_edge_in_hse06_ev": 5.25, "below_conduction_edge_in_hse06_ev": 0.18}, {"from_charge": "−1", "to_charge": "0", "above_valence_edge_in_hse06_ev": 1.89, "below_conduction_edge_in_hse06_ev": 3.54}], "u_by_charge_in_hse06_ev": {"0": -1.15}, "states_in_hse06": [{"charge": "+1", "unpaired_electrons": 0, "lowest_of_the_charges_tried_at_fermi_levels": "below 4.11 eV", "formation_energy_in_r2scan_ev": 1.97, "correction_included_in_hse06_ev": 0.27, "bonds_of_the_added_Sn": "O at 1.99, O at 2.00, O at 2.02, O at 2.04, O at 2.06, O at 2.35 Å", "unpaired_electrons_tried_in_either_method": [0], "starts": {"HSE06": 1, "r²SCAN": 8}, "largest_force_ev_per_angstrom": 0.015, "relaxed_positions_of_atoms_that_moved_over_0.15_angstrom": {"O24": [2.81, 5.07, 5.21], "O41": [2.97, 2.52, 4.86], "O61": [3.53, 7.59, 7.89], "O63": [1.48, 7.0, 6.46], "O74": [3.67, 7.72, 4.63], "Sn110": [3.77, 6.49, 6.25]}}, {"charge": "0", "unpaired_electrons": 1, "carriers": "on or beside the defect", "formation_energy_in_r2scan_ev": 5.76, "bonds_of_the_added_Sn": "O at 2.08, O at 2.08, O at 2.12, O at 2.15, O at 2.23 Å", "atoms_with_most_spin": [{"atom": "Sn110", "spin": 0.35}, {"atom": "O61", "spin": 0.13, "from_the_added_atom_angstrom": 2.1, "bonds": "Zr at 2.03, Zr at 2.12, Sn at 2.15 Å"}, {"atom": "O74", "spin": 0.12, "from_the_added_atom_angstrom": 2.2, "bonds": "Zr at 2.09, Zr at 2.11, Sn at 2.23 Å"}], "other_minima": [{"uncorrected_energy_over_this_in_hse06_ev": 0.19, "unpaired_electrons": 1}], "unpaired_electrons_tried_in_either_method": [1], "starts": {"HSE06": 2, "r²SCAN": 15}, "largest_force_ev_per_angstrom": 0.036, "relaxed_positions_of_atoms_that_moved_over_0.15_angstrom": {"O24": [2.74, 5.01, 5.19], "O41": [2.94, 2.47, 4.88], "O45": [4.5, 4.62, 6.9], "O48": [5.77, 2.19, 4.19], "O58": [5.85, 6.95, 5.87], "O61": [3.47, 7.59, 8.02], "O63": [1.32, 7.02, 6.47], "O74": [3.68, 7.72, 4.38]}}, {"charge": "−1", "unpaired_electrons": 0, "carriers": "on or beside the defect", "lowest_of_the_charges_tried_at_fermi_levels": "above 4.11 eV", "formation_energy_in_r2scan_ev": 8.48, "correction_included_in_hse06_ev": -0.1, "bonds_of_the_added_Sn": "O at 2.08, O at 2.08, O at 2.12, O at 2.45, Zr at 3.06 Å", "unpaired_electrons_tried_in_either_method": [0, 2], "starts": {"HSE06": 1, "r²SCAN": 21}, "largest_force_ev_per_angstrom": 0.025, "relaxed_positions_of_atoms_that_moved_over_0.15_angstrom": {"Al15": [3.14, 3.33, 6.26], "Al16": [4.26, 1.28, 4.38], "O24": [2.66, 4.18, 4.66], "O34": [0.31, 3.95, 3.81], "O36": [9.75, 5.26, 5.12], "O37": [1.69, 2.49, 1.18], "O38": [6.0, 9.36, 3.42], "O41": [2.75, 1.85, 5.16], "O45": [4.52, 4.49, 6.74], "O48": [5.54, 2.38, 4.37], "O58": [5.69, 6.95, 5.9], "O59": [4.48, 0.1, 5.63], "O61": [3.43, 7.57, 7.87], "O70": [2.77, 4.64, 2.06], "O74": [3.69, 7.95, 4.34], "Zr90": [1.89, 2.79, 3.25], "Zr105": [0.98, 5.24, 5.36], "Sn110": [3.72, 6.33, 6.18]}}]}